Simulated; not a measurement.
{"formula": "HfTa5Nb6", "space_group": "Immm", "property": "electric field gradients and quadrupole couplings", "method": {"name": "r²SCAN", "program": "dft", "known_error": "In our tests on 74 crystals, 83 quadrupole couplings of various elements lay typically 10% from the measured ones, and within 25% four times in five, though small ones can be far off."}, "notes": ["The gradients are for atoms at rest. Vzz is the tensor's principal value of largest size. A coupling is the size of eQVzz/h, for the isotope's tabulated quadrupole moment Q (Stone, IAEA, INDC(NDS)-0833, 2021). A site's number counts its element's sites in the structure's order.", "Spin–orbit coupling is left out, which can move the gradients at and beside Hf and Ta. In our tests it moved some heavy elements' by next to nothing, and Bi's in Bi₂Se₃ by over half."], "caution": "Some of these results are doubtful; see the notes after them.", "values": {"sites": {"Hf": {"Vzz_1e21_V_per_m2": -2.55, "asymmetry": 0.25, "isotope": "177Hf", "quadrupole_coupling_size_MHz": 208, "highest_NQR_line_MHz": 44.2}, "Ta1": {"Vzz_1e21_V_per_m2": 5.09, "asymmetry": 0.19, "isotope": "181Ta", "quadrupole_coupling_size_MHz": 390, "highest_NQR_line_MHz": 83.3}, "Ta2": {"Vzz_1e21_V_per_m2": 2.16, "asymmetry": 0.38, "isotope": "181Ta", "quadrupole_coupling_size_MHz": 166, "highest_NQR_line_MHz": 35.0}, "Ta3": {"Vzz_1e21_V_per_m2": null}, "Nb1": {"Vzz_1e21_V_per_m2": 2.24, "asymmetry": 0.84, "Vzz_axis": "along a", "isotope": "93Nb", "quadrupole_coupling_size_MHz": 17.3, "highest_NQR_line_MHz": 2.72}, "Nb2": {"Vzz_1e21_V_per_m2": 2.45, "asymmetry": 0.29, "Vzz_axis": "along its bonds to Hf and Ta", "isotope": "93Nb", "quadrupole_coupling_size_MHz": 18.9, "highest_NQR_line_MHz": 3.14}}}, "structure": {"cell": {"a": 4.7, "b": 6.668, "c": 14.047}, "sites": [["Hf", "2a", 0, 0, 0], ["Ta", "2d", 0.5, 0, 0.5], ["Ta", "4i", 0, 0, 0.3328], ["Ta", "4j", 0.5, 0, 0.1647], ["Nb", "4h", 0, 0.2386, 0.5], ["Nb", "8l", 0, 0.2545, 0.1708]], "relaxed_in": "r²SCAN", "starting_structure": "a calculated one from the Alexandria database"}, "ground_state": {"method": "r²SCAN", "program": "dft", "energy_above_hull_meV_per_atom": 35, "magnetic_order": "none"}, "notes_on_the_results": {"notes": ["In 10²¹ V/m², Vzz comes out as +1.32 (asymmetry 0.82) at Ta3. That isn't given as a value, since it changes much with the k-points.", "At Nb1, a coarser mesh of k-points changes the gradient by 7%.", "At Nb2, a coarser mesh of k-points changes the gradient by 7%.", "By Löwdin's projections, Nb1's d orbitals hold 4.44 electrons, and dxy + dx²−y² − (dxz + dyz)/2 − dz² is 0.00, with z along the axis of Vzz; Nb2's d orbitals hold 4.40 electrons, and dxy + dx²−y² − (dxz + dyz)/2 − dz² is −0.01, with z along the axis of Vzz. These counts move charge from anions to cations, so they compare only between sites with like neighbours, and to about 0.03 electron. A positive imbalance makes Vzz more positive, but uneven p orbitals, which aren't counted, often outweigh it.", "At Hf, Ta1 and Ta2, a coarser mesh of k-points may change the gradient by up to a quarter, or by 0.04 × 10²¹ V/m² where it is small.", "Where the asymmetry is near 1, Vzz's sign and axis say little."]}, "run_times": {"this_property": ["r²SCAN single point with electric field gradients, 2 runs (12 atoms): 12 s (432 k-points) and 24 s (960 k-points) on 16 vCPUs (AMD EPYC).", "r²SCAN single point (12 atoms, 432 k-points): 20 s on 16 vCPUs (AMD EPYC).", "Together these used 15 vCPU-minutes."]}}